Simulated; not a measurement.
{"formula": "Y3InO", "space_group": "I4/mmm", "property": "optical response and colour of a metal", "method": {"name": "r²SCAN", "program": "dft", "known_error": "In our tests on 21 metals, its reflectance near 633 nm missed the measured one by 4 percentage points in the median, but by 19 to 28 in copper, TiN and AuAl₂, and in an earlier test by 38 in VN."}, "notes": ["The spectrum is that of independent particles, without local fields or spin–orbit coupling. The free electrons' damping isn't calculated, but taken as 0.1 eV. The transitions between bands are smeared by 0.1 eV, and their lifetimes, which would smooth peaks and dips, are left out.", "A reflectance is a flat surface's at normal incidence, and the colour is that of its mirror reflection in daylight. They and ε are means over polarisations. The film is free-standing and has that mean ε, and the sunlight is AM1.5G. The sphere is far smaller than the wavelength, and a value for a range is a mean over photon energy.", "These are the figures of the magnetic order that is given, and can change much with that order. The plasma energy and colour can be far off if the moments are false.", "The lowest plasmon is taken as the first energy at which ε₁ rises through zero with an ε₂ under 2, or under 5 if that zero is sharp. The strongest peak of energy loss can lie far higher. Over 8 eV ε₁ often grazes zero, so the plasmon can be many eV wide, and another zero could have counted. Its energy hasn't been tested against measurement."], "caution": "The crystal's structure or ground state is in some doubt; see the notes after the results.", "structure": {"cell": {"a": 4.609, "c": 21.981}, "sites": [["Y", "4c", 0, 0.5, 0], ["Y", "4d", 0, 0.5, 0.25], ["Y", "4e", 0, 0, 0.1245], ["In", "4e", 0, 0, 0.3847], ["O", "4e", 0, 0, 0.2256]], "relaxed_in": "r²SCAN", "starting_structure": "a calculated one from the Alexandria database"}, "values": {"unscreened_plasma_energy_of_free_electrons_eV": 2.23, "least_unscreened_plasma_energy_over_polarisations_eV": 1.79, "polarisation_of_plasmon_and_onset": "across c", "lowest_plasmon_eV": 8.63, "interband_onset_eV": null, "reflectance_percent": {"450 nm": 40, "550 nm": 48, "633 nm": 55, "650 nm": 55}, "permittivity_at_633_nm": {"ε1": -4.2, "ε2": 15}, "interband_ε2": {"0.5 eV": 35, "0.75 eV": 34, "1 eV": 28, "1.25 eV": 25, "1.5 eV": 23, "2 eV": 14, "3 eV": 9.2, "5 eV": 6.7}, "plasmonic_quality_−ε1/ε2_at_633_nm": 0.28, "colour_CIELAB": {"L*": 75, "a*": 4, "b*": 9, "C*": 10}, "sunlight_absorbed_by_an_opaque_piece_percent": 48, "daylight_through_a_10_nm_film_percent": 38, "width_of_hyperbolic_range_eV": 0.0, "absorption_of_a_small_sphere_in_water_um2_per_um3": {"400 to 700 nm": 23, "700 to 1350 nm": 5.7}, "mean_interband_ε2_from_800_to_2500_nm": 29}, "ground_state": {"method": "r²SCAN", "program": "dft", "energy_above_hull_meV_per_atom": 64, "magnetic_order": "ferromagnetic", "kind_of_order_is_decided_in_this_method": false}, "notes_on_the_results": {"notes": ["The free electrons' plasma energy is 2.23 eV (2.4 across c and 1.8 along c). The plasmon is given for light polarised across c, where the crystal conducts best. That polarisation's ε₁ first rises through zero at 0.46 eV, but with an ε₂ of 42 that is too damped to count as a plasmon. The lowest zero that is sharp, or has little loss, is the plasmon at 8.63 eV.", "For light polarised across c, the ε₂ of the transitions between bands is already over 1 at 0.3 eV, the lowest energy that is looked at, so no onset is given. A clear window, in which it stays under 1 just above the plasmon, is looked for only where the plasmon lies under 5 eV.", "At 633 nm, depending on the polarisation, it reflects 52% across c and 60% along c, a contrast of 9 points by the unrounded values.", "Between 0.5 and 5 eV, a small sphere of it in water absorbs with its most prominent peak at 3.46 eV, where its cross-section for each volume is 45 μm² per μm³ and ε is −0.78 + 5.6i for the polarisation that absorbs most. By 5 eV that cross-section has risen further, to 68. The sphere's plasmon needs ε₁ near −3.5 and a small ε₂.", "From 2.94 eV to 3.26 eV, ε₁ is negative for one polarisation and positive for another, and that is the widest of several such stretches. But to count as hyperbolic it has to be larger in size than ε₂ in both, and no such range is 0.05 eV wide. Within that stretch it comes nearest at 3.16 eV, where ε is 0.66 + 8.8i across c and −2.1 + 8.2i along c.", "The remaining notes are on the crystal's structure and ground state.", "Another structure of this formula, one built by analogy with a form of Pr₃InO, in space group Pm-3m, lies 50 meV per atom below the crystal.", "The magnetic order is undecided, since the lowest states are too close to rank with confidence. DFT often gives a metal weak moments that the real one lacks, so this one's may not be real."]}, "run_times": {"this_property": ["r²SCAN single point with independent-particle optics (10 atoms, 512 k-points, 150 bands, k·p interpolation between the k-points, spin-polarised): 66 s on 16 vCPUs (AMD EPYC)."]}}